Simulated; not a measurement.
{"formula": "Sc2S3", "space_group": "C2/m", "property": "infrared spectrum", "method": {"name": "r²SCAN, from the harmonic vibrations at Γ and the Born charges", "program": "dft", "known_error": "In our tests of r²SCAN on 200 measured infrared and Raman lines of 41 crystals, half of the frequencies were within 1.6% and nine in ten within 7%, soft ones worst, but no intensity was compared with a measurement."}, "notes": ["By symmetry, the optical modes are 6Ag + 6Bg, seen in Raman spectra alone; and 6Au + 9Bu, seen in infrared spectra alone.", "Only a few kinds of bond are examined in naming a mode's motion, so it may also stretch others.", "The lines are at their harmonic, transverse frequencies. Stability away from Γ wasn't calculated. Intensities are areas, averaged over directions and for a mole of the formula as it's written. A relative one has the largest as 100, and is null where symmetry forbids the line. Brackets give the direction of the field that is absorbed. Only the main shares of the kinetic energy are given.", "The remaining notes are on the crystal's structure and ground state.", "The gap in r²SCAN is typically 20 to 30% too narrow, by our tests."], "structure": {"cell": {"a": 6.404, "b": 11.076, "c": 6.37, "beta": 109.55}, "sites": [["Sc", "2a", 0, 0, 0], ["Sc", "2d", 0, 0.5, 0.5], ["Sc", "4g", 0, 0.3328, 0], ["S", "4i", 0.2622, 0, 0.7556], ["S", "8j", 0.2487, 0.338, 0.7595]], "relaxed_in": "r²SCAN", "starting_structure": "a calculated one from the Materials Project"}, "values": {"infrared_active_lines": 15, "strongest_line_cm-1": 242, "its_intensity_km_per_mol": 915, "total_intensity_km_per_mol": 4180, "highest_polar_longitudinal_frequency_cm-1": 397, "lines": [{"frequency_cm-1": 128, "symmetry": "Bu (⊥ b)", "relative_intensity": 11, "raman_active": false, "kinetic_energy": "Sc 78%, S 22%"}, {"frequency_cm-1": 142, "symmetry": "Bg", "relative_intensity": null, "raman_active": true, "kinetic_energy": "Sc 74%, S 26%"}, {"frequency_cm-1": 157, "symmetry": "Bu (⊥ b)", "relative_intensity": 7, "raman_active": false, "kinetic_energy": "Sc 85%"}, {"frequency_cm-1": 158, "symmetry": "Au (∥ b)", "relative_intensity": 4, "raman_active": false, "kinetic_energy": "Sc 81%, S 19%"}, {"frequency_cm-1": 188, "symmetry": "Bg", "relative_intensity": null, "raman_active": true, "kinetic_energy": "S 62%, Sc 38%"}, {"frequency_cm-1": 189, "symmetry": "Bu (⊥ b)", "relative_intensity": 73, "raman_active": false, "kinetic_energy": "Sc 69%, S 31%"}, {"frequency_cm-1": 196, "symmetry": "Bu (⊥ b)", "relative_intensity": 43, "raman_active": false, "kinetic_energy": "Sc 61%, S 39%"}, {"frequency_cm-1": 198, "symmetry": "Ag", "relative_intensity": null, "raman_active": true, "kinetic_energy": "S 54%, Sc 46%"}, {"frequency_cm-1": 206, "symmetry": "Au (∥ b)", "relative_intensity": 35, "raman_active": false, "kinetic_energy": "Sc 63%, S 37%"}, {"frequency_cm-1": 226, "symmetry": "Bg", "relative_intensity": null, "raman_active": true, "kinetic_energy": "S 100%"}, {"frequency_cm-1": 232, "symmetry": "Au (∥ b)", "relative_intensity": 4, "raman_active": false, "kinetic_energy": "S 95%"}, {"frequency_cm-1": 238, "symmetry": "Bg", "relative_intensity": null, "raman_active": true, "kinetic_energy": "S 81%, Sc 19%"}, {"frequency_cm-1": 241, "symmetry": "Ag", "relative_intensity": null, "raman_active": true, "kinetic_energy": "S 95%"}, {"frequency_cm-1": 242, "symmetry": "Au (∥ b)", "relative_intensity": 100, "raman_active": false, "kinetic_energy": "S 67%, Sc 33%", "motion": "stretches Sc–S"}, {"frequency_cm-1": 242, "symmetry": "Bu (⊥ b)", "relative_intensity": 75, "raman_active": false, "kinetic_energy": "S 74%, Sc 26%", "motion": "stretches Sc–S"}, {"frequency_cm-1": 257, "symmetry": "Ag", "relative_intensity": null, "raman_active": true, "kinetic_energy": "S 79%, Sc 21%"}, {"frequency_cm-1": 262, "symmetry": "Bg", "relative_intensity": null, "raman_active": true, "kinetic_energy": "S 91%", "motion": "stretches Sc–S"}, {"frequency_cm-1": 263, "symmetry": "Bu (⊥ b)", "relative_intensity": 28, "raman_active": false, "kinetic_energy": "S 67%, Sc 33%", "motion": "stretches Sc–S"}, {"frequency_cm-1": 282, "symmetry": "Bu (⊥ b)", "relative_intensity": 29, "raman_active": false, "kinetic_energy": "S 90%", "motion": "stretches Sc–S"}, {"frequency_cm-1": 291, "symmetry": "Ag", "relative_intensity": null, "raman_active": true, "kinetic_energy": "S 83%, Sc 17%", "motion": "stretches Sc–S"}, {"frequency_cm-1": 295, "symmetry": "Au (∥ b)", "relative_intensity": 1, "raman_active": false, "kinetic_energy": "S 89%", "motion": "stretches Sc–S"}, {"frequency_cm-1": 300, "symmetry": "Bu (⊥ b)", "relative_intensity": 22, "raman_active": false, "kinetic_energy": "Sc 66%, S 34%", "motion": "stretches Sc–S"}, {"frequency_cm-1": 302, "symmetry": "Ag", "relative_intensity": null, "raman_active": true, "kinetic_energy": "S 89%"}, {"frequency_cm-1": 308, "symmetry": "Bg", "relative_intensity": null, "raman_active": true, "kinetic_energy": "Sc 60%, S 40%", "motion": "stretches Sc–S"}, {"frequency_cm-1": 319, "symmetry": "Au (∥ b)", "relative_intensity": 14, "raman_active": false, "kinetic_energy": "Sc 60%, S 40%", "motion": "stretches Sc–S"}, {"frequency_cm-1": 337, "symmetry": "Ag", "relative_intensity": null, "raman_active": true, "kinetic_energy": "S 100%", "motion": "stretches Sc–S"}, {"frequency_cm-1": 356, "symmetry": "Bu (⊥ b)", "relative_intensity": 11, "raman_active": false, "kinetic_energy": "Sc 75%, S 25%", "motion": "stretches Sc–S"}]}, "ground_state": {"method": "r²SCAN", "program": "dft", "energy_above_hull_meV_per_atom": 0, "magnetic_order": "none"}, "notes_on_the_results": {"notes": ["The Born charges, as means over directions and each element's atoms, are 3.89 for Sc and −2.60 for S. A line's dipole needn't follow from the mean Born charges, since their principal values run from 2.54 to 6.55 for Sc and from −3.73 to −1.64 for S."]}, "run_times": {"this_property": ["r²SCAN DFPT Γ-point phonons, permittivity and Born charges with their ground state (10 atoms, 80 k-points, further k-points of its own for the field's response): 44 s on 16 vCPUs (AMD EPYC)."]}}